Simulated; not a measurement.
{"formula": "Cs3RbCd2Br8", "space_group": "P-3m1", "property": "band gap", "method": {"name": "HSE06, without phonons or spin–orbit coupling, but for the values that name the coupling", "program": "dft"}, "notes": ["The change that spin–orbit coupling makes to the gap is from HSE06 made self-consistent with it."], "structure": {"cell": {"a": 8.068, "c": 10.328}, "sites": [["Cs", "1a", 0, 0, 0], ["Cs", "2d", "1/3", "2/3", 0.3998], ["Rb", "1b", 0, 0, 0.5], ["Cd", "2d", "1/3", "2/3", 0.8246], ["Br", "2d", "1/3", "2/3", 0.0688], ["Br", "6i", 0.1683, 0.8317, 0.7064]], "relaxed_in": "r²SCAN+rVV10", "starting_structure": "a calculated one from the Alexandria database"}, "values": {"band_gap_eV": 4.68, "gap_type": "direct", "valence_top_at": "Γ", "conduction_bottom_at": "Γ", "least_direct_gap_eV": 4.68, "band_gap_with_spin_orbit_eV": 4.51, "least_direct_gap_with_spin_orbit_eV": 4.51}, "ground_state": {"method": "r²SCAN+rVV10", "program": "dft", "energy_above_hull_meV_per_atom": 86, "band_gap_eV": 4.03, "magnetic_order": "none"}, "notes_on_the_results": {"on_the_method": {"known_error": "In our tests on ten ionic halides to which it gave 4 to 6 eV, HSE06 was 1.1 to 2.6 eV narrower than the measured band gap."}}, "run_times": {"this_property": ["HSE06 single point with band energies, 2 runs (14 atoms): 33 s (18 k-points, bands at 2 k-points) and 38 s (9 k-points, bands at 4 k-points) on 16 vCPUs (Intel Xeon).", "r²SCAN+SOC single point with band energies (14 atoms, 18 k-points, with a search for the band edges over many further k-points): 9 s on 16 vCPUs (AMD EPYC).", "HSE06+SOC single point (14 atoms, 9 k-points): 23 s on 16 vCPUs (AMD EPYC).", "r²SCAN single point, 2 runs (14 atoms): 10 s (18 k-points) and 32 s (100 k-points) on 4 vCPUs (Intel Xeon).", "r²SCAN single point with band energies (14 atoms, 18 k-points, bands at 35 k-points): 6 s on 16 vCPUs (AMD EPYC).", "r²SCAN single point with band energies (14 atoms, 18 k-points, bands at 4 k-points): 15 s on 4 vCPUs (Intel Xeon).", "Together these used 33 vCPU-minutes."]}}